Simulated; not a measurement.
{"material": "amorphous In₉₀Zn₁₀ oxide", "family": "amorphous oxide semiconductors", "design": {"base": "In", "second": "Zn", "second_percent": 10, "third": null, "third_percent": 0, "fourth": null, "fourth_percent": 0}, "nominal_atomic_percent": {"In": 36.73, "O": 59.18, "Zn": 4.08}, "method": "One cell of this glass, which learned potentials quenched from the melt and DFT then relaxed. One cell's values scatter about the glass's. Springs kept the hot anions from pairing. So fast a quench leaves more disorder than a real glass has, and the composition may really crystallise or unmix. VASP then calculated the cells in r²SCAN+rVV10 at one k-point, without spin. A cell counts as relaxed if no force is over 0.15 eV/Å. A learned potential proposes how the ions follow a strain or a field, and directions in which it slides are pinned. That can leave one cell's modulus a fifth too high. The moduli are Voigt's averages, an upper bound. Neighbours are counted within 1.32 times the cation's usual distance to its three nearest anions, and their means are over the cations. The mean bond length averages each kind of bond's median. The formation energy is from the elements' crystals and molecules, whose runs had their own cutoff and k-meshes, with no correction. The electrons' responses are plain r²SCAN's. ε∞ is from our DFT code, by perturbation theory on a 3×3×3 mesh, with the cells as VASP had relaxed them. The ions' part of κ is VASP's, with Born charges from a finite field at one k-point. The spectrum is VASP's, of independent electrons on a 3×3×3 mesh, with the empty bands raised by HSE06's shift. Tauc's line is fitted where α is 30,000 to 200,000 per cm, and no gap is given where it ends well below the cells' lowest transitions. The index is at 633 nm, from our DFT code's ε∞, with that spectrum's dispersion.", "check_against_measurements": {"summary": "Against measurements on dense films and bulk glasses of oxides and oxynitrides, this method's mean error, and its root-mean-square error in a change, were: density 1% low and 5% (45 cases); Young's modulus 18% low and 21% (29 cases); index 1% high and 3% (34 cases); dielectric constant κ 3% low and 37% (76 cases); Tauc gap 13% low and 23% (31 cases, and 1 with no value). Over amorphous materials of all sorts, they were 1% high and 2% for 50 bond lengths, and 1% high and 13% for 53 coordination numbers. No formation energy or thermal conductivity was compared. Those cases had ε∞ from VASP's finite field at one k-point, so the index and κ with our DFT code's ε∞ haven't been compared with measurements.", "properties": {"density": {"bar": "met", "least_change_taken_as_resolved": "12%"}, "Young's modulus": {"bar": "missed, with an error in a change of 21% (23% among films), against a bar of 11% and 64% for predicting no change", "least_change_taken_as_resolved": "26%"}, "refractive index": {"bar": "missed, with an error in a change of 4.1% among films, against a bar of 3.5% and 19% for predicting no change", "least_change_taken_as_resolved": "7%"}, "dielectric constant κ": {"bar": "missed, with an error in a change of 37% (45% among films), against a bar of 15% and 90% for predicting no change", "least_change_taken_as_resolved": "57%"}, "mean bond length": {"bar": "missed, with an error in a change of 2.7% among films, against a bar of 2% and 22% for predicting no change", "least_change_taken_as_resolved": "4%"}, "mean coordination number": {"bar": "missed, with an error in a change of 13% (15% among films), against a bar of 10% and 69% for predicting no change", "least_change_taken_as_resolved": "17%"}}}, "atoms_in_the_cell": {"In": 36, "O": 58, "Zn": 4}, "density_g_per_cm3": 6.688, "youngs_modulus_gpa": 95.583, "mean_coordination": 5.375, "mean_bond_length_angstrom": 2.137, "formation_energy_ev_per_atom": -1.746, "static_dielectric_constant": 15.965, "refractive_index": 2.196, "bulk_modulus_gpa": 104.609, "shear_modulus_gpa": 35.461, "electronic_dielectric_constant": 4.49, "hse06_gap_between_levels_at_gamma_ev": 2.218, "failures": [], "structure_from_the_learned_potential": {"cubic_cell_side_angstrom": 10.988, "positions_angstrom": {"In": [[0.925, 4.868, 8.662], [9.446, 5.54, 0.629], [2.074, 1.341, 7.988], [8.679, 8.449, 10.138], [1.044, 4.645, 2.885], [5.735, 3.388, 7.375], [7.706, 0.43, 10.521], [2.465, 1.895, 2.599], [7.928, 1.522, 4.844], [9.611, 2.775, 7.337], [6.088, 6.274, 9.759], [5.819, 9.206, 4.91], [4.35, 0.896, 5.626], [10.859, 2.788, 10.778], [0.942, 8.587, 8.584], [3.975, 3.227, 10.413], [3.449, 6.958, 3.449], [0.281, 7.82, 2.163], [8.68, 5.9, 7.266], [5.731, 1.574, 2.511], [5.431, 9.321, 1.055], [0.112, 1.193, 4.767], [2.738, 6.294, 10.978], [7.289, 3.388, 10.071], [8.918, 7.201, 4.335], [2.551, 10.872, 10.78], [2.767, 9.826, 2.677], [8.055, 10.028, 2.726], [0.695, 6.245, 5.745], [3.053, 3.733, 5.428], [1.866, 9.622, 5.51], [9.275, 9.551, 6.702], [3.694, 6.596, 6.919], [5.269, 9.342, 8.677], [10.726, 10.933, 1.697], [6.568, 6.556, 1.792]], "O": [[7.884, 3.858, 7.937], [10.097, 7.432, 0.381], [4.224, 9.618, 10.387], [8.856, 2.145, 10.715], [5.214, 5.663, 3.139], [9.682, 8.743, 3.096], [8.373, 5.894, 2.586], [7.871, 6.909, 8.826], [1.262, 9.537, 1.08], [0.374, 2.491, 8.512], [10.925, 10.336, 5.767], [9.062, 10.156, 0.603], [6.6, 0.05, 1.284], [2.181, 0.667, 6.021], [3.854, 10.087, 4.543], [10.791, 6.132, 3.841], [10.281, 4.583, 9.972], [7.245, 2.836, 3.34], [6.74, 7.902, 0.138], [4.699, 7.414, 5.21], [9.425, 0.632, 3.253], [1.818, 10.391, 8.858], [3.24, 1.51, 9.689], [2.749, 3.751, 1.776], [7.778, 5.771, 5.396], [4.704, 5.866, 0.421], [6.238, 1.846, 6.139], [10.483, 4.846, 7.069], [4.789, 7.336, 8.481], [1.579, 6.855, 9.389], [4.823, 4.85, 6.177], [6.468, 1.63, 9.221], [4.162, 2.237, 3.941], [9.671, 2.652, 5.251], [6.536, 8.497, 2.85], [3.723, 0.423, 1.641], [3.884, 8.242, 1.888], [1.931, 7.928, 6.745], [6.556, 0.11, 3.987], [7.828, 8.88, 5.356], [5.46, 2.95, 0.887], [0.984, 1.355, 0.715], [1.273, 0.268, 3.272], [2.411, 5.466, 4.414], [9.976, 9.13, 8.63], [2.291, 4.366, 10.147], [1.757, 8.327, 3.822], [2.164, 5.141, 6.967], [8.664, 0.694, 6.871], [10.326, 3.929, 1.786], [1.379, 2.933, 4.22], [3.705, 2.497, 7.024], [7.263, 9.892, 9.119], [5.374, 10.321, 6.87], [7.432, 5.156, 0.15], [1.745, 6.376, 1.781], [5.418, 4.282, 9.218], [9.979, 7.429, 6.279]], "Zn": [[5.978, 5.756, 4.931], [8.677, 3.95, 2.959], [4.583, 4.348, 1.938], [6.878, 0.551, 7.617]]}}, "structure_relaxed_by_dft": {"cubic_cell_side_angstrom": 10.974, "positions_angstrom": {"In": [[0.925, 4.863, 8.651], [9.433, 5.526, 0.645], [2.077, 1.347, 7.969], [8.669, 8.443, 10.129], [1.053, 4.639, 2.87], [5.725, 3.368, 7.388], [7.694, 0.425, 10.5], [2.467, 1.89, 2.597], [7.918, 1.513, 4.837], [9.588, 2.775, 7.331], [6.077, 6.264, 9.757], [5.809, 9.187, 4.9], [4.356, 0.888, 5.611], [10.842, 2.786, 10.756], [0.933, 8.577, 8.552], [3.949, 3.23, 10.431], [3.459, 6.948, 3.449], [0.285, 7.808, 2.159], [8.676, 5.889, 7.277], [5.724, 1.571, 2.503], [5.413, 9.319, 1.053], [0.117, 1.191, 4.771], [2.745, 6.314, 10.96], [7.251, 3.379, 10.087], [8.911, 7.196, 4.334], [2.54, 10.858, 10.756], [2.758, 9.809, 2.669], [8.041, 10.014, 2.719], [0.699, 6.243, 5.736], [3.056, 3.725, 5.419], [1.86, 9.609, 5.501], [9.254, 9.541, 6.699], [3.696, 6.572, 6.917], [5.247, 9.326, 8.657], [10.712, 10.924, 1.693], [6.565, 6.555, 1.796]], "O": [[7.868, 3.862, 7.949], [10.078, 7.422, 0.382], [4.213, 9.615, 10.368], [8.847, 2.139, 10.675], [5.218, 5.659, 3.148], [9.665, 8.732, 3.08], [8.362, 5.888, 2.599], [7.847, 6.918, 8.814], [1.26, 9.525, 1.066], [0.368, 2.485, 8.505], [10.894, 10.299, 5.722], [9.054, 10.145, 0.596], [6.598, 0.052, 1.278], [2.157, 0.679, 5.996], [3.842, 10.067, 4.527], [10.775, 6.122, 3.834], [10.264, 4.593, 9.959], [7.242, 2.824, 3.325], [6.735, 7.908, 0.141], [4.692, 7.403, 5.216], [9.408, 0.632, 3.256], [1.837, 10.374, 8.816], [3.219, 1.519, 9.686], [2.772, 3.733, 1.753], [7.781, 5.768, 5.406], [4.705, 5.868, 0.439], [6.24, 1.845, 6.128], [10.475, 4.837, 7.055], [4.761, 7.319, 8.495], [1.581, 6.854, 9.365], [4.826, 4.834, 6.18], [6.446, 1.627, 9.204], [4.163, 2.238, 3.933], [9.661, 2.665, 5.236], [6.511, 8.49, 2.85], [3.736, 0.417, 1.64], [3.863, 8.222, 1.865], [1.942, 7.912, 6.729], [6.53, 0.108, 3.984], [7.819, 8.871, 5.341], [5.482, 2.94, 0.876], [0.988, 1.357, 0.713], [1.269, 0.265, 3.26], [2.417, 5.454, 4.401], [9.96, 9.146, 8.629], [2.281, 4.381, 10.144], [1.752, 8.305, 3.815], [2.165, 5.119, 6.957], [8.667, 0.698, 6.857], [10.319, 3.908, 1.788], [1.378, 2.93, 4.207], [3.709, 2.481, 7.013], [7.243, 9.881, 9.089], [5.358, 10.298, 6.848], [7.42, 5.157, 0.159], [1.736, 6.357, 1.768], [5.387, 4.281, 9.22], [9.974, 7.428, 6.291]], "Zn": [[5.984, 5.74, 4.937], [8.69, 3.95, 3.004], [4.606, 4.343, 1.941], [6.875, 0.54, 7.607]]}}, "run_times": ["melt and quench on the learned potential PET-MAD-S 1.6 (98 atoms): 2,167 s on 16 vCPUs (Intel Xeon).", "r²SCAN response to a field in our DFT code, 4 runs (98 atoms): 26 to 30 s each on one H100."]}